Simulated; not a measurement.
{"material": "amorphous Hf₇₅Al₁₉Si₆ oxide", "family": "amorphous high-κ oxides", "design": {"base": "Hf", "second": "Si", "second_percent": 6, "third": "Al", "third_percent": 19, "fourth": null, "fourth_percent": 0, "nitrogen": 0}, "nominal_atomic_percent": {"Al": 6.54, "Hf": 25.82, "O": 65.58, "Si": 2.07}, "method": "One cell of this glass, which learned potentials quenched from the melt and DFT then relaxed. One cell's values scatter about the glass's. Springs kept the hot anions from pairing. So fast a quench leaves more disorder than a real glass has, and the composition may really crystallise or unmix. VASP then calculated the cells in r²SCAN+rVV10 at one k-point, without spin. A cell counts as relaxed if no force is over 0.15 eV/Å. A learned potential proposes how the ions follow a strain or a field, and directions in which it slides are pinned. That can leave one cell's modulus a fifth too high. The moduli are Voigt's averages, an upper bound. Neighbours are counted within 1.32 times the cation's usual distance to its three nearest anions, and their means are over the cations. The mean bond length averages each kind of bond's median. The formation energy is from the elements' crystals and molecules, whose runs had their own cutoff and k-meshes, with no correction. The electrons' responses are plain r²SCAN's. The spectrum is of independent electrons on a finer mesh, with the empty bands raised by HSE06's shift. Tauc's line is fitted where α is 30,000 to 200,000 per cm, and no gap is given where it ends well below the cells' lowest transitions. The index is at 633 nm, from ε∞ in a finite field, with that spectrum's dispersion.", "check_against_measurements": {"summary": "Against measurements on dense films and bulk glasses of oxides and oxynitrides, this method's mean error, and its root-mean-square error in a change, were: density 1% low and 5% (45 cases); Young's modulus 18% low and 21% (29 cases); index 1% high and 3% (34 cases); dielectric constant κ 3% low and 37% (76 cases); Tauc gap 13% low and 23% (31 cases, and 1 with no value). Over amorphous materials of all sorts, they were 1% high and 2% for 50 bond lengths, and 1% high and 13% for 53 coordination numbers. No formation energy or thermal conductivity was compared.", "properties": {"density": {"bar": "met", "least_change_taken_as_resolved": "12%"}, "Young's modulus": {"bar": "missed, with an error in a change of 21% (23% among films), against a bar of 11% and 64% for predicting no change", "least_change_taken_as_resolved": "26%"}, "refractive index": {"bar": "missed, with an error in a change of 4.1% among films, against a bar of 3.5% and 19% for predicting no change", "least_change_taken_as_resolved": "7%"}, "dielectric constant κ": {"bar": "missed, with an error in a change of 37% (45% among films), against a bar of 15% and 90% for predicting no change", "least_change_taken_as_resolved": "57%"}, "Tauc gap": {"bar": "missed, with an error in a change of 23%, against a bar of 9% and 39% for predicting no change", "least_change_taken_as_resolved": "26%"}, "mean bond length": {"bar": "missed, with an error in a change of 2.7% among films, against a bar of 2% and 22% for predicting no change", "least_change_taken_as_resolved": "4%"}, "mean coordination number": {"bar": "missed, with an error in a change of 13% (15% among films), against a bar of 10% and 69% for predicting no change", "least_change_taken_as_resolved": "17%"}}}, "atoms_in_the_cell": {"Al": 6, "Hf": 25, "O": 65, "Si": 3}, "density_g_per_cm3": 8.225, "youngs_modulus_gpa": 154.515, "mean_coordination": 5.971, "mean_bond_length_angstrom": 2.046, "formation_energy_ev_per_atom": -3.571, "bulk_modulus_gpa": 153.013, "shear_modulus_gpa": 58.014, "failures": [], "structure_from_the_learned_potential": {"cubic_cell_side_angstrom": 10.537, "positions_angstrom": {"Al": [[4.622, 7.633, 7.936], [5.519, 6.172, 0.066], [3.945, 3.33, 7.377], [9.098, 3.829, 2.209], [7.245, 8.256, 6.979], [2.5, 9.572, 9.267]], "Hf": [[7.53, 10.442, 2.768], [7.229, 2.778, 0.132], [3.013, 1.511, 2.834], [9.594, 5.557, 6.232], [3.617, 3.217, 0.087], [5.188, 0.704, 8.301], [8.182, 9.962, 10.169], [9.338, 8.561, 4.776], [1.032, 4.62, 8.619], [9.709, 7.423, 8.766], [5.427, 4.38, 2.5], [0.27, 1.837, 10.525], [10.296, 1.491, 4.68], [6.993, 5.02, 8.063], [8.177, 7.057, 1.711], [2.594, 6.925, 0.122], [4.746, 9.696, 1.086], [3.592, 7.806, 3.605], [6.902, 2.633, 5.554], [0.697, 6.329, 3.147], [0.966, 9.781, 1.928], [1.966, 7.908, 6.55], [5.06, 5.748, 5.438], [5.508, 9.93, 5.113], [2.512, 0.487, 5.719]], "O": [[8.047, 4.352, 6.167], [9.655, 2.952, 3.602], [1.836, 8.884, 0.253], [3.353, 4.22, 5.797], [8.838, 1.933, 6.269], [5.318, 7.781, 4.684], [6.386, 6.186, 1.631], [6.789, 0.768, 9.466], [8.968, 7.532, 6.676], [9.319, 3.062, 0.596], [7.384, 3.783, 2.088], [2.231, 9.841, 7.459], [9.487, 0.73, 8.606], [3.431, 9.222, 5.306], [6.821, 9.197, 0.88], [6.75, 4.763, 10.031], [3.917, 1.057, 1.109], [5.592, 9.804, 3.031], [4.096, 0.964, 4.454], [5.937, 4.027, 4.393], [2.925, 4.285, 8.468], [5.453, 3.04, 0.932], [7.709, 1.057, 1.209], [1.388, 0.277, 3.853], [5.574, 4.009, 6.948], [0.045, 8.296, 2.867], [0.202, 9.071, 8.446], [9.97, 10.419, 0.639], [2.276, 6.845, 2.054], [6.043, 1.055, 6.507], [10.374, 2.974, 8.512], [6.918, 1.253, 4.122], [8.02, 8.382, 3.1], [4.475, 7.728, 0.601], [9.005, 5.536, 8.309], [3.985, 5.233, 0.315], [1.558, 3.406, 10.419], [9.576, 5.566, 2.046], [3.775, 6.751, 6.649], [4.346, 5.851, 3.519], [4.685, 2.535, 9.029], [5.657, 6.627, 8.919], [7.787, 2.94, 8.507], [9.325, 10.51, 3.841], [3.098, 9.455, 2.419], [4.174, 10.054, 9.589], [1.771, 2.373, 4.815], [3.516, 3.365, 2.36], [9.029, 7.825, 0.117], [1.369, 4.665, 3.888], [7.95, 8.687, 8.582], [5.501, 9.081, 7.301], [9.659, 6.496, 4.502], [0.701, 4.223, 6.379], [2.019, 7.12, 4.633], [0.827, 6.192, 9.898], [1.449, 0.635, 9.268], [7.486, 9.293, 5.534], [0.716, 6.494, 7.394], [3.005, 7.845, 8.737], [3.524, 1.617, 7.057], [6.565, 6.567, 6.65], [1.298, 1.332, 1.613], [0.497, 8.966, 5.685], [0.578, 0.918, 6.606]], "Si": [[1.867, 3.952, 5.221], [0.545, 0.061, 7.994], [9.085, 2.191, 7.874]]}}, "structure_relaxed_by_dft": {"cubic_cell_side_angstrom": 10.509, "positions_angstrom": {"Al": [[4.616, 7.607, 7.91], [5.513, 6.142, 0.071], [3.939, 3.324, 7.37], [9.052, 3.835, 2.199], [7.236, 8.235, 6.961], [2.476, 9.542, 9.245]], "Hf": [[7.518, 10.413, 2.771], [7.194, 2.761, 0.126], [3.017, 1.474, 2.826], [9.581, 5.535, 6.205], [3.595, 3.172, 0.097], [5.16, 0.691, 8.271], [8.175, 9.919, 10.134], [9.325, 8.547, 4.773], [1.017, 4.589, 8.604], [9.704, 7.384, 8.749], [5.391, 4.373, 2.487], [0.261, 1.834, 10.506], [10.268, 1.503, 4.672], [6.976, 5.012, 8.047], [8.14, 7.079, 1.701], [2.601, 6.894, 0.106], [4.756, 9.676, 1.062], [3.595, 7.807, 3.573], [6.868, 2.642, 5.542], [0.693, 6.316, 3.118], [0.962, 9.753, 1.922], [1.971, 7.874, 6.522], [5.059, 5.744, 5.409], [5.504, 9.919, 5.1], [2.494, 0.472, 5.699]], "O": [[8.023, 4.339, 6.145], [9.623, 2.969, 3.597], [1.825, 8.854, 0.251], [3.352, 4.204, 5.786], [8.803, 1.925, 6.241], [5.319, 7.752, 4.67], [6.371, 6.173, 1.638], [6.756, 0.737, 9.44], [8.959, 7.511, 6.656], [9.275, 3.051, 0.595], [7.343, 3.754, 2.095], [2.222, 9.812, 7.442], [9.438, 0.706, 8.577], [3.428, 9.195, 5.286], [6.833, 9.123, 0.892], [6.745, 4.761, 10.016], [3.936, 1.08, 1.072], [5.569, 9.764, 3.02], [4.094, 0.966, 4.46], [5.914, 4.032, 4.383], [2.916, 4.288, 8.45], [5.432, 3.053, 0.917], [7.665, 1.038, 1.196], [1.387, 0.277, 3.838], [5.566, 3.992, 6.936], [0.036, 8.277, 2.87], [0.201, 9.045, 8.437], [9.936, 10.403, 0.651], [2.268, 6.864, 2.039], [6.023, 1.053, 6.49], [10.337, 2.938, 8.496], [6.884, 1.242, 4.116], [7.995, 8.368, 3.122], [4.472, 7.71, 0.623], [8.996, 5.501, 8.281], [3.975, 5.213, 0.326], [1.534, 3.412, 10.398], [9.527, 5.567, 2.038], [3.767, 6.731, 6.626], [4.321, 5.849, 3.497], [4.683, 2.529, 9.003], [5.642, 6.609, 8.902], [7.746, 2.917, 8.479], [9.312, 10.494, 3.821], [3.091, 9.49, 2.393], [4.155, 10.008, 9.56], [1.768, 2.359, 4.793], [3.496, 3.342, 2.353], [9.043, 7.823, 0.123], [1.362, 4.665, 3.889], [7.922, 8.633, 8.567], [5.486, 9.06, 7.278], [9.651, 6.489, 4.49], [0.702, 4.186, 6.374], [2.015, 7.121, 4.603], [0.822, 6.18, 9.871], [1.436, 0.637, 9.246], [7.482, 9.289, 5.531], [0.72, 6.464, 7.361], [2.996, 7.817, 8.712], [3.501, 1.614, 7.046], [6.553, 6.558, 6.642], [1.326, 1.318, 1.59], [0.514, 8.978, 5.677], [0.572, 0.935, 6.59]], "Si": [[1.868, 3.936, 5.209], [0.535, 0.059, 7.965], [9.046, 2.173, 7.848]]}}, "run_times": ["melt and quench on the learned potential PET-MAD-S 1.6 (with VASP's single points, to correct its pressure), 5 runs (96 to 104 atoms): 5,574 to 7,128 s each on 4 vCPUs (AMD EPYC).", "r²SCAN+rVV10 relaxation in VASP, 6 runs (96 to 104 atoms): 224 to 727 s each on 16 vCPUs (AMD EPYC, Intel Xeon).", "r²SCAN response to a field in VASP, 4 runs (96 to 104 atoms): 964 to 1,831 s each on 16 vCPUs (AMD EPYC, Intel Xeon).", "r²SCAN+rVV10 force constants in VASP, 4 runs (96 to 104 atoms): 486 to 741 s each on 16 vCPUs (AMD EPYC, Intel Xeon).", "r²SCAN+rVV10 elastic constants in VASP, 5 runs (96 to 104 atoms): 764 to 1,827 s each on 16 vCPUs (AMD EPYC, Intel Xeon).", "HSE06 levels in VASP, 4 runs (96 to 104 atoms): 253 to 365 s each on 16 vCPUs (AMD EPYC, Intel Xeon).", "r²SCAN optical spectrum in VASP, 4 runs (96 to 104 atoms): 489 to 596 s each on 16 vCPUs (AMD EPYC, Intel Xeon).", "melt and quench on the learned potential PET-MAD-S 1.6 (99 atoms): 4,615 s on 4 vCPUs (Intel Xeon).", "r²SCAN+rVV10 elastic constants in VASP, with no result: 1,323 s on 16 vCPUs (AMD EPYC)."]}